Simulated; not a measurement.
{"material": "amorphous SiO₂/largely crystalline HfO₂ with an oxide layer of 75% Y and 25% Mo", "family": "dipole layers between amorphous silica and largely crystalline hafnia", "design": {"dopant": "Y", "codopant": "Mo", "share": 25}, "added_cations_1e14_per_cm2": {"Mo": 1.81, "Y": 5.44}, "method": "Learned potentials made this structure. NEP89 quenched the two films, and PET-MAD relaxed them, and then, with every mass set to 25 u, melted the middle of the stack at 5000 K, held it at 3200 K for 4.5 ps, cooled it to 1400 K in 9 ps and then to 100 K, and relaxed it. r²SCAN at 500 eV (PAW, Γ point, dipole correction) then relaxed it for up to 12 steps, towards 0.12 eV/Å. Atoms tagged 0 stayed where the potentials put them, and those tagged 2 moved as one body. The undoped stacks' and crystalline oxides' values were calculated beforehand in the DFT code, with the same PAW files. A threshold shift is the vacuum step of a blank, which is the same stack with a layer of HfO₂, less this stack's.", "check_against_measurements": "This method missed its check: for six elements, differences between mean shifts were 0.32 V off, where 0.25 was allowed and predicting no change gives 0.44. That supports a large change's direction, and not its size. The other quantities are unchecked. No measured shift was compared for Mo. Measured with Y alone, in other stacks: −0.14 V for 0.1 nm of its oxide, and −0.22 V for 0.7 nm (Zheng et al., IEEE Transactions on Electron Devices, 2022).", "limits": "There is no silicon channel, gate metal or fixed charge, and the layer was put at the interface by hand. The potentials have no explicit long-range electrostatics. PET-MAD's energies favour large dipoles more than r²SCAN's do, so it probably exaggerates differences between layers. The slab's free faces can set its gap. The melt's height is fixed by an assumed volume for each oxide, which the added thickness mostly repeats.", "note": "This is one small glass. Its step scatters from glass to glass by 0.6 to 1.2 V, depending on the layer, so only the mean of many is a prediction. A state's shares are as the DFT code divides it among the atoms, and another division would give other shares.", "zero_of_the_shifts": "The blank only adds HfO₂ to HfO₂, which should shift nothing, yet its vacuum step lies 0.26 ± 0.05 V from that of the stack with no layer, for an unknown cause. So the zero of these shifts is unsure by about that much, and those from the blank were mostly more negative than the measured ones.", "threshold_shift_of_all_cells_V": {"mean": -0.419, "standard_error": 0.08, "cells": 128, "mean_from_the_stack_with_no_layer": -0.154}, "r2SCAN": {"vacuum_step_hafnia_less_silica_eV": -0.663, "slab_gap_eV": 2.618, "highest_filled_state_shares": {"Si": 0.0, "O": 0.95, "Hf": 0.04, "Y": 0.01, "Mo": 0.0}, "lowest_empty_state_shares": {"Si": 0.0, "O": 0.41, "Hf": 0.01, "Y": 0.01, "Mo": 0.56}, "threshold_shift_V": -0.937, "largest_force_left_eV_per_angstrom": 1.203, "dopants": {"Mo": {"effective_coordination_number": 4.2, "oxygen_bond_angstrom": 1.809, "share_of_its_oxygens_on_Si": 0.11, "share_of_its_oxygens_on_Hf": 0.33}, "Y": {"effective_coordination_number": 5.01, "oxygen_bond_angstrom": 2.24, "share_of_its_oxygens_on_Si": 0.18, "share_of_its_oxygens_on_Hf": 0.5}}, "Si_O_Si_bridges": 46, "oxygens_on_one_Si": 4, "O_O_bonds": 0}, "structure_from_the_learned_potentials": {"cell_angstrom": [10.5, 10.5, 30.0], "elements": "Si Si Si Si O Si O O O O O O O O Si O Si O O O O Si Si O Si O Si Si O Si O Si O O Si O O Si Si O Si O O O Si O Si O O O O O O O O Si O O O Si O O O O O O Si O O O Si O O O O Hf Hf Hf O O Hf O Hf O Hf O O Hf O O Hf Hf O O Hf Hf O O Hf Hf O O O O Hf O O Hf O Hf O O Hf O O O O O O O Hf O O O O Hf Hf O O O O O Hf Hf O O O O O O O O Hf Hf O Y Y O O O Y O O O O O O O O Y Mo Mo O Y O Y O", "tags": "10110101010010101001100110010000001010010001110011011111001011010101111012222222211112211112212111111122111221212121221211121121221112221212222211111111111111111111111", "positions_angstrom": [[5.295, 1.103, 11.284], [0.029, 0.477, 6.42], [2.868, 0.471, 12.694], [1.32, 1.137, 10.043], [0.359, 4.674, 5.781], [9.5, 2.717, 11.196], [9.82, 3.483, 7.803], [9.156, 1.294, 11.901], [0.684, 6.24, 7.991], [6.774, 0.605, 11.761], [0.181, 1.954, 5.769], [3.672, 9.9, 8.073], [9.885, 7.603, 10.18], [10.15, 7.222, 5.792], [4.56, 3.86, 9.745], [7.643, 7.976, 5.87], [10.307, 6.222, 9.368], [6.54, 6.491, 7.668], [8.519, 3.264, 5.5], [4.856, 10.432, 10.266], [0.769, 8.279, 12.232], [5.299, 6.483, 8.68], [2.772, 0.63, 7.471], [1.77, 4.397, 12.7], [8.238, 0.022, 11.417], [7.267, 3.893, 7.723], [9.726, 9.904, 8.941], [2.116, 5.173, 11.358], [4.418, 3.445, 8.172], [9.18, 8.419, 6.297], [9.658, 9.838, 5.621], [4.358, 3.107, 6.601], [4.987, 6.878, 5.589], [2.139, 1.494, 8.699], [8.937, 5.144, 13.273], [1.559, 10.446, 6.629], [0.832, 8.056, 20.686], [0.732, 6.16, 6.361], [6.57, 6.749, 6.08], [5.131, 7.967, 9.344], [3.713, 6.039, 6.252], [9.44, 8.628, 7.916], [3.912, 6.239, 7.856], [5.219, 2.585, 10.567], [4.114, 9.232, 9.492], [0.435, 4.362, 17.065], [8.556, 4.02, 8.677], [9.779, 0.637, 7.865], [4.392, 1.077, 12.647], [7.451, 4.721, 13.628], [2.232, 6.563, 5.859], [0.418, 2.424, 10.471], [5.467, 5.244, 9.735], [8.747, 9.131, 12.126], [8.435, 3.21, 10.082], [9.767, 7.894, 11.787], [7.074, 5.351, 5.43], [8.817, 5.601, 9.0], [9.606, 3.811, 12.434], [9.993, 3.36, 6.192], [0.751, 5.438, 10.443], [2.354, 0.847, 11.207], [3.708, 4.437, 5.904], [0.514, 10.211, 9.866], [3.584, 1.677, 6.512], [2.758, 6.645, 11.774], [7.146, 3.866, 6.098], [3.156, 4.301, 10.432], [2.797, 8.727, 10.305], [8.401, 10.199, 9.838], [2.342, 8.214, 11.785], [5.812, 2.971, 5.868], [0.704, 0.276, 20.799], [0.771, 6.646, 24.518], [7.774, 6.646, 24.511], [4.274, 0.027, 23.04], [6.023, 2.692, 24.141], [7.774, 0.029, 23.042], [6.024, 4.162, 22.748], [9.526, 6.691, 22.555], [9.523, 2.692, 24.147], [6.159, 3.163, 18.901], [4.47, 9.614, 19.155], [7.769, 2.835, 20.734], [0.789, 9.473, 19.088], [6.025, 6.69, 22.555], [9.524, 4.163, 22.756], [4.514, 4.38, 19.009], [8.118, 6.845, 16.475], [4.344, 5.553, 20.787], [7.836, 9.562, 19.378], [7.774, 5.277, 23.038], [7.77, 3.84, 24.568], [0.722, 5.56, 20.822], [0.774, 5.279, 23.043], [7.806, 4.264, 19.175], [4.038, 2.58, 17.702], [3.458, 7.195, 15.739], [0.706, 4.169, 19.232], [2.43, 1.606, 20.374], [4.503, 9.066, 17.232], [4.097, 2.823, 20.369], [2.52, 1.443, 22.558], [2.522, 9.415, 22.757], [9.506, 1.717, 20.518], [2.665, 0.04, 19.062], [0.816, 10.133, 17.135], [0.772, 0.03, 23.043], [6.025, 1.44, 22.558], [6.087, 6.968, 20.466], [2.52, 6.694, 22.56], [1.868, 1.139, 13.734], [4.274, 5.278, 23.039], [2.654, 3.458, 15.412], [4.275, 6.644, 24.513], [6.133, 0.342, 19.006], [9.523, 9.414, 22.752], [4.274, 3.837, 24.566], [4.352, 0.353, 20.932], [6.024, 9.412, 22.751], [5.96, 1.764, 20.452], [7.823, 0.309, 20.954], [7.85, 5.563, 20.836], [0.773, 1.397, 24.518], [9.536, 5.722, 18.734], [9.563, 7.003, 20.453], [2.523, 2.691, 24.143], [0.744, 2.868, 20.854], [7.772, 9.088, 24.568], [0.77, 9.089, 24.569], [6.3, 8.275, 18.817], [2.487, 5.243, 18.895], [2.478, 6.876, 20.301], [2.522, 7.942, 24.145], [4.274, 9.086, 24.567], [0.774, 3.84, 24.571], [9.383, 0.468, 18.847], [7.774, 1.397, 24.517], [4.25, 8.038, 20.415], [4.273, 1.395, 24.512], [2.524, 4.164, 22.754], [9.523, 1.443, 22.561], [6.024, 7.94, 24.141], [9.522, 7.941, 24.141], [9.231, 6.549, 12.538], [0.865, 3.005, 14.023], [2.596, 9.096, 16.281], [5.634, 2.566, 15.355], [7.811, 8.117, 20.834], [2.982, 9.312, 12.845], [7.739, 3.28, 15.231], [8.093, 4.32, 17.043], [6.169, 5.717, 18.876], [1.619, 2.44, 18.603], [0.396, 6.909, 16.438], [9.638, 2.208, 15.309], [9.481, 3.053, 18.914], [2.2, 7.997, 18.54], [3.536, 0.665, 15.779], [5.463, 7.088, 16.907], [3.996, 2.326, 15.997], [9.532, 5.811, 16.67], [9.703, 5.044, 14.757], [10.487, 1.678, 17.24], [4.452, 5.171, 17.123], [2.403, 5.515, 16.527], [9.485, 8.413, 18.935]]}, "structure_after_r2SCAN": {"cell_angstrom": [10.5, 10.5, 30.0], "elements": "Si Si Si Si O Si O O O O O O O O Si O Si O O O O Si Si O Si O Si Si O Si O Si O O Si O O Si Si O Si O O O Si O Si O O O O O O O O Si O O O Si O O O O O O Si O O O Si O O O O Hf Hf Hf O O Hf O Hf O Hf O O Hf O O Hf Hf O O Hf Hf O O Hf Hf O O O O Hf O O Hf O Hf O O Hf O O O O O O O Hf O O O O Hf Hf O O O O O Hf Hf O O O O O O O O Hf Hf O Y Y O O O Y O O O O O O O O Y Mo Mo O Y O Y O", "tags": "10110101010010101001100110010000001010010001110011011111001011010101111012222222211112211112212111111122111221212121221211121121221112221212222211111111111111111111111", "positions_angstrom": [[5.339, 1.112, 11.213], [0.029, 0.477, 6.42], [2.976, 0.325, 12.778], [1.34, 1.109, 10.081], [0.359, 4.674, 5.781], [9.505, 2.686, 11.17], [9.82, 3.483, 7.803], [9.165, 1.257, 11.86], [0.684, 6.24, 7.991], [6.778, 0.533, 11.672], [0.181, 1.954, 5.769], [3.672, 9.9, 8.073], [9.932, 7.606, 10.175], [10.15, 7.222, 5.792], [4.611, 3.878, 9.71], [7.643, 7.976, 5.87], [10.304, 6.218, 9.359], [6.54, 6.491, 7.668], [8.519, 3.264, 5.5], [4.803, 10.465, 10.226], [0.85, 8.382, 12.18], [5.299, 6.483, 8.68], [2.772, 0.63, 7.471], [1.957, 4.173, 12.462], [8.26, -0.013, 11.401], [7.267, 3.893, 7.723], [9.726, 9.904, 8.941], [2.144, 5.117, 11.22], [4.418, 3.445, 8.172], [9.18, 8.419, 6.297], [9.658, 9.838, 5.621], [4.358, 3.107, 6.601], [4.987, 6.878, 5.589], [2.139, 1.494, 8.699], [9.383, 5.143, 13.328], [1.559, 10.446, 6.629], [2.47, 7.278, 19.908], [0.732, 6.16, 6.361], [6.57, 6.749, 6.08], [5.152, 7.972, 9.34], [3.713, 6.039, 6.252], [9.44, 8.628, 7.916], [3.912, 6.239, 7.856], [5.258, 2.612, 10.549], [4.124, 9.224, 9.468], [1.943, 3.787, 16.166], [8.556, 4.02, 8.677], [9.779, 0.637, 7.865], [4.429, 1.072, 12.562], [8.05, 4.973, 14.197], [2.232, 6.563, 5.859], [0.42, 2.409, 10.428], [5.52, 5.253, 9.733], [8.784, 9.111, 12.125], [8.432, 3.163, 10.045], [9.856, 7.92, 11.78], [7.074, 5.351, 5.43], [8.817, 5.601, 9.0], [9.502, 3.779, 12.369], [9.993, 3.36, 6.192], [0.723, 5.392, 10.418], [2.196, 0.788, 11.409], [3.708, 4.437, 5.904], [0.526, 10.195, 9.847], [3.584, 1.677, 6.512], [2.729, 6.584, 11.723], [7.146, 3.866, 6.098], [3.161, 4.348, 10.218], [2.805, 8.704, 10.253], [8.399, 10.158, 9.824], [2.397, 8.163, 11.726], [5.812, 2.971, 5.868], [2.298, -0.507, 19.96], [2.373, 5.871, 23.696], [9.376, 5.87, 23.689], [5.876, -0.748, 22.218], [7.625, 1.916, 23.319], [9.376, -0.746, 22.22], [7.626, 3.387, 21.926], [11.128, 5.915, 21.733], [11.125, 1.916, 23.325], [7.791, 2.372, 17.936], [6.109, 8.815, 18.28], [9.313, 2.045, 19.944], [2.418, 8.635, 18.285], [7.627, 5.914, 21.733], [11.126, 3.387, 21.934], [6.108, 3.626, 18.164], [9.617, 6.708, 15.969], [5.881, 4.771, 19.994], [9.42, 8.762, 18.559], [9.376, 4.501, 22.216], [9.372, 3.064, 23.746], [2.33, 4.749, 20.008], [2.376, 4.503, 22.221], [9.372, 3.546, 18.498], [5.489, 1.989, 16.769], [5.0, 6.524, 14.813], [2.265, 3.35, 18.343], [4.0, 0.795, 19.495], [6.091, 8.354, 16.349], [5.688, 2.016, 19.449], [4.122, 0.667, 21.736], [4.124, 8.64, 21.935], [11.08, 0.938, 19.679], [4.256, -0.799, 18.202], [2.288, 9.218, 16.339], [2.374, -0.746, 22.221], [7.627, 0.664, 21.736], [7.633, 6.228, 19.67], [4.122, 5.918, 21.738], [2.239, 0.859, 14.11], [5.876, 4.502, 22.217], [3.991, 3.049, 14.616], [5.877, 5.868, 23.691], [7.75, -0.422, 18.146], [11.125, 8.638, 21.93], [5.876, 3.061, 23.744], [5.959, -0.432, 20.076], [7.626, 8.636, 21.929], [7.54, 0.971, 19.596], [9.416, -0.475, 20.124], [9.466, 4.815, 20.091], [2.375, 0.621, 23.696], [11.186, 5.006, 18.07], [11.185, 6.267, 19.724], [4.125, 1.916, 23.321], [2.357, 2.077, 19.978], [9.374, 8.312, 23.746], [2.372, 8.314, 23.747], [7.853, 7.518, 18.032], [4.077, 4.381, 18.093], [4.078, 6.032, 19.505], [4.124, 7.166, 23.323], [5.876, 8.311, 23.745], [2.376, 3.064, 23.749], [10.929, -0.32, 18.028], [9.376, 0.621, 23.695], [5.799, 7.263, 19.571], [5.875, 0.619, 23.69], [4.126, 3.388, 21.932], [11.125, 0.667, 21.739], [7.626, 7.164, 23.319], [11.124, 7.165, 23.319], [9.432, 6.567, 12.567], [1.569, 3.026, 14.182], [4.138, 8.393, 15.468], [6.757, 1.936, 14.4], [9.396, 7.351, 20.021], [3.192, 9.159, 12.791], [8.56, 2.836, 15.125], [9.557, 4.102, 16.508], [7.732, 4.905, 18.198], [3.043, 1.546, 17.674], [1.896, 6.345, 15.717], [10.365, 1.803, 15.031], [10.998, 2.319, 18.09], [3.759, 7.094, 17.683], [4.67, 0.036, 15.019], [7.065, 6.345, 15.789], [5.152, 1.723, 15.091], [10.891, 5.547, 16.2], [10.645, 4.866, 14.327], [11.905, 0.699, 16.313], [6.043, 4.529, 16.323], [3.932, 5.01, 15.866], [11.094, 7.613, 18.145]]}, "run_times": ["melt and quench of 2 cells with the learned potential PET-MAD, 64 runs (167 atoms): 3,238 to 5,527 s each on 4 vCPUs (AMD EPYC, Intel Xeon).", "r²SCAN relaxation, 128 runs (167 atoms): 131 to 953 s each on 16 vCPUs (AMD EPYC, Intel Xeon).", "HSE06 single point, 4 runs (167 atoms): 482 to 805 s each on 16 vCPUs (AMD EPYC, Intel Xeon)."]}